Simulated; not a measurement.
{"material": "amorphous C₄₀Si₃₁H₂₉ at 1.736 g/cm³", "nominal_atomic_percent": {"C": 40.0, "H": 29.0, "Si": 31.0}, "how_its_cells_were_made": "Learned potentials (NEPs) cooled 6 melts of about 124 atoms (starting temperature 3400 to 4000 K) at 7.4 to 35 K/ps, at the stated density. Of several coolings of each, the amorphous one of lowest energy was annealed by the learned potential PET-MAD. The amorphous ones were 6 from the NEP fitted to PBEsol. VASP, in r²SCAN+rVV10 without spin, then relaxed each glass's atoms at 0 K. Springs hindered gas molecules from forming while it was hot. The density is an input. So fast a quench leaves far more dangling bonds than a real film has, and the composition may really crystallise or unmix.", "cell": "Number 4 of 6. One cell's values scatter about the glass's.", "atoms_in_the_cell": {"C": 50, "H": 36, "Si": 38}, "structure": {"method": "A learned potential's quench, last relaxed in r²SCAN+rVV10 by our DFT code.", "cubic_cell_side_angstrom": 11.769, "positions_angstrom": {"C": [[2.6, 5.55, 7.05], [10.58, 2.52, 10.68], [11.25, 6.67, 6.56], [7.28, 6.58, 1.17], [8.56, 1.69, 2.48], [9.45, 10.23, 2.23], [10.92, 9.88, 7.08], [1.36, 4.91, 2.41], [10.13, 1.58, 2.25], [5.57, 9.11, 7.71], [10.32, 5.58, 3.52], [6.28, 10.98, 4.74], [11.74, 7.75, 2.0], [6.76, 7.72, 10.06], [5.14, 11.58, 4.38], [8.09, 11.2, 7.39], [7.61, 1.96, 5.74], [8.9, 5.87, 10.11], [0.97, 9.34, 10.2], [4.11, 6.63, 2.79], [8.57, 3.73, 0.46], [9.8, 8.37, 11.06], [0.25, 9.96, 3.68], [10.02, 8.28, 4.6], [4.35, 6.72, 9.35], [8.27, 2.82, 9.24], [11.07, 2.76, 1.9], [5.33, 7.76, 6.87], [11.6, 10.82, 0.59], [11.72, 3.82, 5.09], [11.73, 6.59, 9.4], [6.09, 4.85, 10.9], [4.94, 5.17, 0.13], [7.0, 5.37, 7.94], [2.37, 9.44, 1.42], [10.2, 4.16, 7.85], [1.3, 6.81, 4.59], [8.92, 2.66, 5.25], [7.26, 9.56, 0.55], [7.44, 6.67, 5.0], [9.45, 11.51, 4.98], [11.03, 5.56, 0.47], [2.29, 6.99, 0.22], [4.69, 8.2, 0.22], [10.68, 1.43, 7.41], [8.53, 7.22, 1.98], [2.17, 8.1, 7.62], [6.35, 4.12, 2.76], [4.1, 8.91, 10.91], [8.49, 8.03, 7.58]], "H": [[7.4, 2.37, 8.77], [11.29, 1.73, 10.93], [4.31, 4.28, 0.29], [4.95, 9.94, 7.36], [6.05, 3.82, 10.56], [7.35, 2.23, 6.76], [11.76, 1.26, 7.57], [8.68, 3.56, 4.68], [6.8, 10.06, 1.4], [2.92, 4.77, 6.37], [7.32, 10.24, 11.47], [7.63, 0.12, 8.1], [0.63, 11.45, 0.16], [6.92, 4.49, 3.61], [3.14, 4.74, 4.5], [6.56, 6.21, 4.53], [0.29, 2.36, 1.64], [5.53, 3.51, 3.16], [2.9, 10.39, 1.58], [6.37, 2.25, 0.91], [4.35, 11.05, 3.87], [6.4, 9.92, 4.51], [0.95, 3.51, 5.4], [4.57, 7.16, 3.64], [6.79, 2.31, 5.1], [1.88, 4.13, 1.83], [10.42, 10.78, 9.91], [11.18, 9.84, 8.14], [2.27, 9.17, 7.42], [0.1, 10.0, 6.53], [5.18, 8.05, 5.83], [4.97, 0.87, 4.57], [6.39, 4.59, 7.45], [2.29, 5.1, 8.0], [0.96, 10.6, 4.21], [8.19, 1.01, 11.39]], "Si": [[7.7, 0.04, 5.6], [10.11, 2.56, 8.85], [7.44, 9.51, 7.59], [8.54, 7.71, 9.66], [7.13, 6.85, 6.75], [1.0, 7.99, 9.08], [11.45, 5.71, 4.98], [10.13, 8.23, 6.48], [9.94, 11.49, 6.82], [10.27, 11.62, 1.57], [0.09, 8.09, 3.85], [11.08, 9.79, 10.83], [7.46, 2.91, 1.73], [10.52, 6.57, 10.78], [3.82, 6.49, 11.13], [5.67, 5.65, 1.85], [8.54, 4.63, 8.73], [2.24, 8.9, 11.36], [10.08, 10.06, 3.92], [11.48, 4.09, 3.18], [10.29, 6.53, 1.91], [0.55, 9.57, 1.87], [1.41, 6.89, 6.41], [3.71, 6.95, 7.66], [6.08, 6.02, 9.45], [10.4, 3.04, 6.28], [10.45, 3.76, 0.4], [8.9, 8.91, 1.13], [7.79, 5.27, 11.6], [8.82, 6.95, 3.92], [11.12, 5.68, 8.03], [6.51, 7.96, 0.12], [0.88, 6.26, 1.16], [9.39, 1.33, 3.98], [2.54, 5.75, 3.59], [8.69, 2.36, 10.97], [5.19, 8.46, 9.46], [3.4, 7.85, 1.55]]}}, "density": {"method": "It's an input.", "g_per_cm3": 1.74}, "pressure": {"method": "The static pressure at that density, in r²SCAN+rVV10 by our DFT code.", "known_error": "It was within 1.5 GPa of VASP's in 19 films. It depends on the quench, and isn't a prediction of a deposited film's stress.", "gpa": -1.9}, "thermal_conductivity": {"method": "Calculated by the harmonic theory of Allen and Feldman, in r²SCAN+rVV10 without spin, by our plane-wave PAW DFT code. That relaxed the cell's atoms again at its volume, to 0.003 eV/Å, and found its force constants by perturbation theory, at 500 eV and the k-point (¼, ¼, ¼). They were interpolated to 4×4×4 wavevectors. The long-ranged forces of the Born charges are left out in this cell, where the filled and empty levels at that k-point, which may be a defect's, lie within 0.5 eV, and the levels there are smeared by 0.05 eV. A mode's diffusivity sums its couplings to the others by the heat flux, and we gave that sum's delta function a Gaussian's standard deviation of 1.8 meV, which is four spacings of the lower half of the modes. The modes have Bose–Einstein statistics, and the structure is frozen at every temperature. Anharmonicity, the long free paths of sound waves, any electrons' heat and a film's interfaces are left out.", "known_error": "It failed its check, and can read far too low. For 17 films of silicon nitride, silicon and carbon at room temperature, it gave a median 0.7 of the measured value, and 0.4 to 1.0 for eight in ten. It told them apart no better than one constant does. Hydrogenated silicon came out at a third of the measured value, and a bulk diamond-like carbon at under a tenth. Three carbon films read 0.8 to 1.5 at room temperature, and 0.4 to 0.9 at 100 K.", "cautions": ["Some of these results are doubtful; see the notes after them."], "at_300_k_w_per_m_k": 0.594, "along_x_y_and_z_at_300_k_w_per_m_k": [0.608, 0.443, 0.729], "by_temperature_w_per_m_k": {"100 K": 0.265, "150 K": 0.391, "200 K": 0.481, "250 K": 0.546, "300 K": 0.594, "400 K": 0.655, "500 K": 0.69, "600 K": 0.711}, "notes_on_the_results": {"cautions": ["In this cell, halving or doubling the Gaussian changes the value at 100 K by 12%."]}}, "notes_on_the_results": {"remarks": ["The cells that count have small voids, as 3% of their volume lies over 2.5 Å from any atom."]}, "run_times": ["r²SCAN+rVV10 relaxation, perturbation theory and Allen–Feldman sums in our DFT code (124 atoms): 1,378 s on 16 vCPUs (AMD EPYC)."]}